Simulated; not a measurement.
{"formula": "C22H32N2NiO10", "space_group": "P1", "property": "band gap", "method": {"name": "HSE06, without phonons or spin–orbit coupling", "program": "dft", "known_error": "In our tests on 44 magnetic insulators of 3d metals, HSE06 missed the measured gap, mostly an edge of absorption, by 0.7 eV on average, and was usually too wide."}, "notes": ["The least direct gap is taken within one spin.", "Excitations within a partly filled d shell can absorb light far below this gap.", "Coordinates of k are in the reciprocal axes of the conventional cell.", "The remaining notes are on the crystal's structure and ground state.", "r²SCAN+rVV10 can choose the wrong magnetic order, or give one to a crystal that really has none."], "caution": "The crystal's structure or ground state is in some doubt; see the notes after the results.", "values": {"band_gap_eV": 4.54, "gap_type": "between opposite spins", "valence_top_at": "zone-boundary point k = (0.5, 0, 0.5)", "conduction_bottom_at": "zone-boundary point k = (0, 0.5, 0)", "least_direct_gap_eV": 4.55, "least_direct_gap_at": "zone-boundary point k = (0.5, 0, 0)"}, "structure": {"cell": {"a": 7.312, "b": 7.047, "c": 11.145, "alpha": 75.88, "beta": 86.17, "gamma": 85.92}, "sites": [["N", "1a", -0.0059, -0.0057, 0], ["N", "1a", 0.2015, 0.1753, 0.2917], ["H", "1a", 0.0585, 0.4516, 0.2639], ["H", "1a", 0.059, 0.0586, 0.8059], ["H", "1a", 0.1387, 0.1066, 0.4857], ["H", "1a", 0.1792, 0.8001, 0.4018], ["H", "1a", 0.182, 0.7573, 0.9896], ["H", "1a", 0.2253, 0.577, 0.8296], ["H", "1a", 0.2619, 0.432, 0.3467], ["H", "1a", 0.2773, 0.4505, 0.1843], ["H", "1a", 0.3262, 0.7928, 0.629], ["H", "1a", 0.3552, 0.0397, 0.9133], ["H", "1a", 0.3865, 0.2669, 0.0203], ["H", "1a", 0.4179, 0.0379, 0.4086], ["H", "1a", 0.4543, 0.0778, 0.7029], ["H", "1a", 0.4864, 0.2065, 0.2739], ["H", "1a", 0.496, 0.6527, 0.4673], ["H", "1a", 0.4612, 0.7448, 0.0712], ["H", "1a", 0.5457, 0.548, 0.0397], ["H", "1a", 0.6225, 0.3612, 0.418], ["H", "1a", 0.6301, 0.78, 0.867], ["H", "1a", 0.6765, 0.6112, 0.2579], ["H", "1a", 0.7037, 0.4754, 0.8209], ["H", "1a", 0.7307, 0.9151, 0.0731], ["H", "1a", 0.7639, 0.4205, 0.2166], ["H", "1a", 0.7324, 0.0648, 0.9217], ["H", "1a", 0.8466, 1.027, 0.588], ["H", "1a", 0.8331, 0.8865, 0.298], ["H", "1a", 0.8507, 0.3064, 0.6657], ["H", "1a", 0.9481, 0.181, 0.3906], ["H", "1a", 0.9658, 0.7465, 0.927], ["H", "1a", 1.002, 0.4956, 0.4729], ["H", "1a", 0.9865, 0.2624, 0.8673], ["H", "1a", 0.9861, 0.6964, 0.0904], ["Ni", "1a", 0.1052, 0.0787, 0.1454], ["C", "1a", 0.0343, 0.7858, 1.0013], ["C", "1a", 0.0464, 0.8817, 0.4046], ["C", "1a", 0.0688, 0.1241, 0.8847], ["C", "1a", 0.0784, 0.0938, 0.4005], ["C", "1a", 0.1995, 0.3908, 0.2705], ["C", "1a", 0.2642, 0.1733, 0.8958], ["C", "1a", 0.2944, 0.5152, 0.7578], ["C", "1a", 0.3297, 0.313, 0.7782], ["C", "1a", 0.3511, 0.6351, 0.6447], ["C", "1a", 0.3913, 0.0911, 0.3103], ["C", "1a", 0.4197, 0.2338, 0.6864], ["C", "1a", 0.4426, 0.5578, 0.5524], ["C", "1a", 0.446, 0.9306, 0.2443], ["C", "1a", 0.4791, 0.3552, 0.5741], ["C", "1a", 0.7525, 0.2144, 0.0663], ["C", "1a", 0.7706, 0.7611, 0.7135], ["C", "1a", 0.7729, 0.5577, 0.7371], ["C", "1a", 0.7951, 0.0397, 0.011], ["C", "1a", 0.8538, 0.8689, 0.6038], ["C", "1a", 0.854, 0.4643, 0.649], ["C", "1a", 0.939, 0.7737, 0.5177], ["C", "1a", 0.9368, 0.5699, 0.5401], ["O", "1a", 0.2575, 0.257, 0.0016], ["O", "1a", 0.3356, 0.8906, 0.1718], ["O", "1a", 0.5171, 0.6875, 0.0051], ["O", "1a", 0.5759, 0.2674, 0.4936], ["O", "1a", 0.6022, 0.8479, 0.2636], ["O", "1a", 0.5948, 0.2973, 0.0566], ["O", "1a", 0.6902, 0.8635, 0.7927], ["O", "1a", 0.7208, 0.4744, 0.287], ["O", "1a", 0.8771, 0.2667, 0.1233], ["O", "1a", 0.9678, 0.8765, 0.2893]], "relaxed_in": "r²SCAN+rVV10", "starting_structure": "a measured one from the Crystallography Open Database"}, "ground_state": {"method": "r²SCAN+rVV10", "program": "dft", "energy_above_hull_meV_per_atom": 144, "band_gap_eV": 2.91, "magnetic_order": "ferromagnetic", "kind_of_order_is_decided_in_this_method": false}, "notes_on_the_results": {"notes": ["The valence top is in the majority spin, and the conduction bottom in the other.", "The remaining notes are on the crystal's structure and ground state.", "Its volume ends 6% smaller than in the measured structure from which it began. The calculation leaves out thermal and zero-point expansion.", "The magnetic order is undecided, since the lowest states are too close to rank with confidence. The spins lie 7.0 Å or more apart and hardly couple, so they would be paramagnetic at all but the lowest temperatures.", "The gap depends on the order: in r²SCAN+rVV10 and on the same k-points, another state, with opposed spins and no net moment, has a gap that is 0.06 eV wider."]}, "run_times": {"this_property": ["HSE06 single point with band energies (67 atoms, 18 k-points, bands at 6 k-points, spin-polarised): 63 s on 32 vCPUs (AMD EPYC)."]}}